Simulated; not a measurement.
{"formula": "Rb2CaNpO4", "space_group": "P2/m", "property": "orbital make-up of the electronic states", "method": {"name": "r²SCAN+U (U = 1 eV on Np), with Löwdin's projections of the states", "program": "dft", "known_error": "We haven't tested it with a U on an f shell, and without a U another choice of orbitals often changes a share by 10 to 60% of itself, and typically moves a centre by 0.1 eV, or by 0.3 for an early metal's d and 0.7 for a metal's p."}, "notes": ["The DFT code projects the states on free atoms' orbitals, made orthogonal by Löwdin's method, and our own script averages over energy, so counts and shares are approximate.", "A shell's centre is the mean energy of the middle 80% of its filled states, over all its element's atoms, and its marks are the means around their 10% and 90% points. Its count includes its share of the bonds, so a formally empty shell has one too.", "What a shell has below the lowest energy that is counted, as in the 2s bands of N, O and F, is left out, so its count can be short.", "Energies are from the valence-band top, and states are counted down to −12 eV, or −17 for Rb 4p. A shell may have gaps between its marks, so its centre is a mean and needn't be a level. Weight in a distant band can pull a mark far out, and the centre too.", "The U lowers the filled states of the shell that it acts on and raises the empty ones, so these figures depend on its size.", "In reality the 5f states of Np are much changed by spin–orbit coupling and by correlation, which are left out, so their figures are only a rough guide.", "The shares of the highest filled and the lowest empty state are means over any states that are degenerate with them. Those within 0.3 eV can differ, since a flatter band nearby can outweigh that state.", "The rest of the states lies in shells that aren't named, such as most elements' outer s, or in no orbital, as between the atoms. Most metals' empty p shells aren't projected on, so their neighbours' counts and shares take in part of that weight.", "The empty d shell of Ca is projected on for the shares, and not for the counts.", "The d shells of Ca and Np are wide enough to take in part of the neighbours' states, so their weight in the filled states can be too high.", "These states are calculated without spin–orbit coupling, which would split Rb 4p.", "The remaining notes are on the crystal's structure and ground state.", "The ground state's moments on neptunium are the spins alone, without the orbital moments that spin–orbit coupling brings. The real moments on neptunium, and their order, may be quite different, or they may vanish.", "With spin–orbit coupling a gap in r²SCAN+U is usually too narrow, so it needn't be nearer the real one than the gap without.", "r²SCAN+U can choose the wrong magnetic order, or give one to a crystal that really has none."], "caution": "The crystal's structure or ground state is in some doubt; see the notes after the results.", "structure": {"cell": {"a": 6.079, "b": 3.573, "c": 6.804, "beta": 107.28}, "sites": [["Rb", "1a", 0, 0, 0], ["Rb", "1e", 0.5, 0.5, 0], ["Ca", "1f", 0, 0.5, 0.5], ["Np", "1g", 0.5, 0, 0.5], ["O", "2m", 0.2488, 0, 0.6754], ["O", "2n", 0.2858, 0.5, 0.3192]], "relaxed_in": "r²SCAN+U (U = 1 eV on Np)", "starting_structure": "a calculated one from the Alexandria database"}, "values": {"filled_shells": {"Rb 4p": {"electrons_per_atom": 5.9, "centre_eV": -11.78, "lower_mark_eV": -12.5, "upper_mark_eV": -11.3}, "Np 6d": {"electrons_per_atom": 1.5, "centre_eV": -3.62, "lower_mark_eV": -4.3, "upper_mark_eV": -2.7}, "Np 5f": {"electrons_per_atom": 3.8, "centre_eV": -1.03, "lower_mark_eV": -3.0, "upper_mark_eV": -0.2}, "O 2p": {"electrons_per_atom": 5.0, "centre_eV": -2.87, "lower_mark_eV": -3.9, "upper_mark_eV": -2.0}}, "shares_within_0.3_eV_of_the_valence_band_top_percent": {"Np 5f": 79, "O 2p": 18, "Ca 3d": 1, "the rest": 2}, "shares_within_0.3_eV_of_the_conduction_band_bottom_percent": {"Np 5f": 84, "O 2p": 4, "Ca 3d": 3, "Np 6d": 3, "the rest": 5}, "shares_of_the_highest_filled_state_percent": {"Np 5f": 77, "O 2p": 22, "the rest": 1}, "shares_of_the_lowest_empty_state_percent": {"Np 5f": 87, "Ca 3d": 6, "O 2p": 2, "the rest": 4}, "other_spins_edge_below_the_valence_band_top_eV": 1.61, "other_spins_edge_above_the_conduction_band_bottom_eV": 0.32, "top_and_bottom_have_opposite_spins": false}, "ground_state": {"method": "r²SCAN+U", "program": "dft", "energy_above_hull_meV_per_atom": 0, "magnetic_order": "ferromagnetic", "kind_of_order_is_decided_in_this_method": false}, "notes_on_the_results": {"notes": ["The highest energy at which Rb 4p holds most of the states is −11.08 eV, and the next band begins 6.50 eV above that.", "The remaining notes are on the crystal's structure and ground state.", "The magnetic order is undecided, since the lowest states are too close to rank with confidence.", "The gap depends on the order: in r²SCAN+U and on the same k-points, another state, with opposed spins and no net moment, has a gap that is 0.07 eV wider.", "The electrons with a U may settle in several states, and this is the lowest that a search found in this cell."]}, "run_times": {"this_property": ["r²SCAN+U single point with density of states, 2 runs (8 atoms, 140 k-points, 1,440-point k-mesh for the density of states, spin-polarised): 27 to 52 s each on 16 vCPUs.", "Of these, the runs added for the analysis of the shells (methods run: r²SCAN+U) used 7.2 vCPU-minutes.", "Of these, the runs added for the analysis of the band edges (methods run: r²SCAN+U) used 14 vCPU-minutes.", "A calculation may also rest on runs that weren't added for it."]}}